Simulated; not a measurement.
{"formula": "Zr3VF15", "space_group": "R-3c", "property": "electric field gradients and quadrupole couplings", "method": {"name": "r²SCAN+U (U = 1 eV on V)", "program": "dft", "known_error": "In our tests on 74 crystals, none a known magnet or with a U, 83 quadrupole couplings lay typically 10% from the measured ones, but small ones can be far off, and in four salts with nearly degenerate d orbitals Fe's Mössbauer splittings were mostly 1.6 to 3 times too large."}, "notes": ["The gradients are for atoms at rest. Vzz is the tensor's principal value of largest size. A coupling is the size of eQVzz/h, for the isotope's tabulated quadrupole moment Q (Stone, IAEA, INDC(NDS)-0833, 2021). A site's number counts its element's sites in the structure's order.", "The gradients are those of the magnetic state, whose order, uneven filling of the orbitals or slight distortion can give a site a gradient or an asymmetry that the structure's symmetry forbids. Where it makes a site's atoms differ, the largest is given. An NQR line leaves out the hyperfine field of that order, which would split it.", "The remaining notes are on the crystal's structure and ground state.", "In our tests on five chlorides and bromides, the gap in r²SCAN with a U was up to 1.5 eV too narrow. We have tested no fluoride, whose gap may be several eV too narrow.", "r²SCAN+U can choose the wrong magnetic order, or give one to a crystal that really has none."], "caution": "The crystal's structure or ground state is in some doubt; see the notes after the results.", "structure": {"cell": {"a": 11.954, "c": 11.057}, "sites": [["Zr", "18e", 0.4318, 0, 0.25], ["V", "6a", 0, 0, 0.25], ["F", "18e", 0.7074, 0, 0.25], ["F", "36f", 0.0583, 0.4812, 0.6227], ["F", "36f", 0.0736, 0.1556, 0.1488]], "relaxed_in": "r²SCAN+U (U = 1 eV on V)", "starting_structure": "a guess, made by putting other elements into another crystal's structure, and relaxing or resizing it with learned potentials"}, "values": {"sites": {"Zr": {"Vzz_1e21_V_per_m2": -3.45, "asymmetry": 0.22, "isotope": "91Zr", "quadrupole_coupling_size_MHz": 14.7, "highest_NQR_line_MHz": 4.36}, "V": {"Vzz_1e21_V_per_m2": 8.2, "asymmetry": 0.0, "Vzz_axis": "along c", "isotope": "51V", "quadrupole_coupling_size_MHz": 10.3, "highest_NQR_line_MHz": 2.21}, "F1": {"Vzz_1e21_V_per_m2": 11.4, "asymmetry": 0.16}, "F2": {"Vzz_1e21_V_per_m2": 9.23, "asymmetry": 0.08}, "F3": {"Vzz_1e21_V_per_m2": 11.0, "asymmetry": 0.12}}}, "ground_state": {"method": "r²SCAN+U", "program": "dft", "energy_above_hull_meV_per_atom": 2, "magnetic_order": "ferromagnetic", "kind_of_order_is_decided_in_this_method": false}, "notes_on_the_results": {"notes": ["By Löwdin's projections, V's d orbitals hold 3.01 electrons, and dxy + dx²−y² − (dxz + dyz)/2 − dz² is +0.50, with z along the axis of Vzz. These counts move charge from anions to cations, so they compare only between sites with like neighbours, and to about 0.03 electron. A positive imbalance makes Vzz more positive, but uneven p orbitals, which aren't counted, often outweigh it.", "The remaining notes are on the crystal's structure and ground state.", "The magnetic order is undecided, since the lowest states are too close to rank with confidence.", "The electrons with a U may settle in several states, and this is the lowest that a search found in this cell."]}, "run_times": {"this_property": ["r²SCAN+U single point with electric field gradients (38 atoms, 100 k-points, spin-polarised): 49 s on 16 vCPUs (AMD EPYC).", "r²SCAN+U single point (38 atoms, 100 k-points, spin-polarised): 46 s on 16 vCPUs (AMD EPYC).", "Together these used 25 vCPU-minutes."]}}